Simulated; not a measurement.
{"material": "amorphous SiO₂/largely crystalline HfO₂ with an oxide layer of 75% Y and 25% Sc", "family": "dipole layers between amorphous silica and largely crystalline hafnia", "design": {"dopant": "Y", "codopant": "Sc", "share": 25}, "added_cations_1e14_per_cm2": {"Sc": 1.81, "Y": 5.44}, "method": "Learned potentials made this structure. NEP89 quenched the two films, and PET-MAD relaxed them, and then, with every mass set to 25 u, melted the middle of the stack at 5000 K, held it at 3200 K for 4.5 ps, cooled it to 1400 K in 9 ps and then to 100 K, and relaxed it. r²SCAN at 500 eV (PAW, Γ point, dipole correction) then relaxed it for up to 12 steps, towards 0.12 eV/Å. Atoms tagged 0 stayed where the potentials put them, and those tagged 2 moved as one body. The undoped stacks' and crystalline oxides' values were calculated beforehand in the DFT code, with the same PAW files. A threshold shift is the vacuum step of a blank, which is the same stack with a layer of HfO₂, less this stack's.", "check_against_measurements": "This method missed its check: for six elements, differences between mean shifts were 0.32 V off, where 0.25 was allowed and predicting no change gives 0.44. That supports a large change's direction, and not its size. The other quantities are unchecked. Measured with Sc alone, in other stacks: −0.05 V for a whole film of its oxide, with fixed charge taken out (Adachi et al., ECS Transactions 11(4), 157, 2007). Measured with Y alone, in other stacks: −0.14 V for 0.1 nm of its oxide, and −0.22 V for 0.7 nm (Zheng et al., IEEE Transactions on Electron Devices, 2022).", "limits": "There is no silicon channel, gate metal or fixed charge, and the layer was put at the interface by hand. The potentials have no explicit long-range electrostatics. PET-MAD's energies favour large dipoles more than r²SCAN's do, so it probably exaggerates differences between layers. The slab's free faces can set its gap. The melt's height is fixed by an assumed volume for each oxide, which the added thickness mostly repeats.", "note": "This is one small glass. Its step scatters from glass to glass by 0.6 to 1.2 V, depending on the layer, so only the mean of many is a prediction. A state's shares are as the DFT code divides it among the atoms, and another division would give other shares.", "zero_of_the_shifts": "The blank only adds HfO₂ to HfO₂, which should shift nothing, yet its vacuum step lies 0.26 ± 0.05 V from that of the stack with no layer, for an unknown cause. So the zero of these shifts is unsure by about that much, and those from the blank were mostly more negative than the measured ones.", "threshold_shift_of_all_cells_V": {"mean": -0.371, "standard_error": 0.071, "cells": 128, "mean_from_the_stack_with_no_layer": -0.106}, "r2SCAN": {"vacuum_step_hafnia_less_silica_eV": -1.873, "slab_gap_eV": 4.547, "highest_filled_state_shares": {"Si": 0.0, "O": 0.95, "Hf": 0.04, "Y": 0.0, "Sc": 0.0}, "lowest_empty_state_shares": {"Si": 0.0, "O": 0.43, "Hf": 0.51, "Y": 0.06, "Sc": 0.01}, "threshold_shift_V": 0.007, "largest_force_left_eV_per_angstrom": 0.258, "dopants": {"Sc": {"effective_coordination_number": 4.73, "oxygen_bond_angstrom": 2.057, "share_of_its_oxygens_on_Si": 0.45, "share_of_its_oxygens_on_Hf": 0.45}, "Y": {"effective_coordination_number": 5.56, "oxygen_bond_angstrom": 2.265, "share_of_its_oxygens_on_Si": 0.41, "share_of_its_oxygens_on_Hf": 0.69}}, "Si_O_Si_bridges": 41, "oxygens_on_one_Si": 14, "O_O_bonds": 0}, "structure_from_the_learned_potentials": {"cell_angstrom": [10.5, 10.5, 29.0], "elements": "Si O O O O Si O Si O O O O O O O O Si O O O O Si Si O Si Si Si Si O O O O O O O O O Si O O O Si Si O O O Si O Si Si Si Si O O Si O O O O O O O Si Si O O Si Si O Si O O O O O O O Hf O O O O O O Hf Hf Hf Hf Hf Hf Hf O O Hf Hf Hf Hf Hf Hf Hf Hf Hf Hf O O O O O Hf O O O Hf O O Hf O O O O O O O O O O O O O Hf O O Hf O O O O O Hf O O O O O O O O O O Y O O Y O Y O Sc O Sc Y Y O Y O", "tags": "00000110011001011111111110001000100000011011111001110100100101001111111022111212111212111222212111111221221221112122111222122212221122221112211211111111111111111111", "positions_angstrom": [[9.438, 1.567, 7.287], [3.667, 6.087, 7.446], [10.252, 8.343, 5.666], [7.912, 2.169, 7.44], [0.241, 3.894, 8.568], [0.284, 9.11, 11.619], [5.581, 3.066, 13.728], [0.986, 3.529, 7.195], [6.335, 0.138, 7.201], [3.773, 0.766, 17.986], [0.812, 7.918, 15.458], [3.45, 8.221, 8.97], [4.907, 9.695, 5.31], [6.18, 8.341, 13.605], [9.073, 8.654, 8.166], [2.407, 3.993, 12.17], [2.247, 5.545, 11.738], [6.375, 1.891, 11.544], [1.097, 5.497, 10.532], [5.774, 1.74, 9.082], [2.219, 1.714, 13.253], [5.242, 5.508, 10.669], [6.85, 2.341, 13.009], [0.089, 8.121, 10.328], [10.276, 5.023, 9.652], [6.342, 1.71, 7.557], [2.511, 9.424, 8.38], [1.383, 8.343, 5.87], [10.244, 0.069, 11.065], [2.467, 2.821, 7.317], [5.47, 8.047, 7.25], [5.261, 2.635, 6.74], [8.543, 6.458, 15.567], [9.355, 0.16, 6.506], [1.267, 4.969, 6.521], [10.402, 2.577, 6.431], [9.43, 6.233, 8.906], [3.481, 10.419, 5.721], [10.253, 1.352, 8.681], [1.269, 2.134, 10.734], [3.816, 5.962, 11.346], [2.72, 5.62, 6.2], [5.368, 3.597, 15.245], [7.969, 7.975, 10.416], [5.191, 3.966, 10.23], [7.337, 6.011, 17.803], [2.461, 2.406, 11.823], [7.583, 8.795, 5.921], [6.082, 9.27, 6.386], [5.262, 2.368, 10.463], [5.421, 8.465, 14.971], [9.238, 7.755, 9.474], [2.229, 6.995, 5.436], [9.092, 4.372, 10.605], [9.071, 9.065, 6.577], [2.196, 9.582, 5.151], [5.382, 2.219, 16.177], [1.453, 8.596, 7.476], [3.56, 4.339, 5.533], [5.418, 6.472, 9.383], [3.37, 10.364, 7.362], [1.809, 10.381, 9.445], [4.518, 7.212, 8.259], [3.714, 2.834, 6.22], [8.007, 3.468, 12.791], [6.674, 5.564, 11.562], [8.157, 4.793, 11.86], [7.144, 6.016, 16.145], [6.611, 4.58, 15.65], [0.621, 0.874, 9.957], [3.826, 1.932, 11.057], [3.457, 1.497, 5.29], [0.265, 9.761, 21.822], [3.77, 1.987, 22.03], [8.932, 5.892, 12.749], [0.189, 8.629, 18.102], [3.521, 8.599, 18.166], [7.268, 0.515, 23.411], [5.485, 3.324, 20.158], [7.264, 9.76, 21.824], [2.059, 0.617, 19.978], [7.36, 8.561, 18.268], [2.023, 3.343, 20.18], [5.516, 6.922, 23.842], [7.203, 4.666, 19.703], [3.768, 0.513, 23.41], [0.095, 9.692, 16.288], [7.269, 9.989, 19.662], [1.918, 7.264, 18.575], [2.017, 8.352, 22.307], [9.017, 3.105, 22.326], [9.015, 4.479, 23.796], [2.018, 1.665, 23.846], [8.989, 7.305, 18.518], [5.517, 8.352, 22.306], [0.281, 9.999, 19.734], [2.057, 2.025, 18.49], [5.534, 2.129, 18.37], [7.584, 0.38, 15.764], [3.71, 4.732, 19.73], [3.782, 9.953, 19.687], [7.266, 5.771, 23.421], [3.766, 5.772, 23.421], [5.459, 8.661, 20.136], [9.016, 6.92, 23.842], [5.515, 9.726, 23.774], [5.557, 0.645, 19.778], [2.014, 4.479, 23.795], [5.518, 3.103, 22.327], [1.992, 5.898, 20.059], [9.896, 8.6, 12.894], [0.497, 3.39, 18.165], [0.266, 5.771, 23.42], [2.284, 2.283, 16.348], [3.765, 4.511, 21.842], [0.268, 0.515, 23.41], [9.058, 3.405, 20.137], [0.894, 4.383, 15.228], [0.535, 0.618, 17.955], [0.266, 4.513, 21.84], [5.516, 4.48, 23.795], [7.267, 4.513, 21.84], [1.931, 8.587, 20.162], [0.267, 1.99, 22.031], [9.02, 9.724, 23.775], [2.015, 6.921, 23.84], [5.757, 9.851, 15.806], [3.767, 7.235, 22.025], [0.266, 7.234, 22.023], [9.017, 8.35, 22.307], [7.205, 0.792, 17.784], [8.884, 5.889, 19.897], [2.019, 3.104, 22.327], [9.018, 1.664, 23.848], [7.266, 7.234, 22.024], [7.269, 1.989, 22.032], [9.026, 0.565, 19.759], [9.458, 1.339, 15.981], [0.231, 4.692, 19.73], [5.52, 1.664, 23.849], [2.018, 9.726, 23.775], [7.185, 3.339, 18.217], [9.108, 8.552, 20.157], [3.762, 9.76, 21.822], [1.564, 10.432, 15.167], [3.813, 8.695, 14.846], [0.232, 6.125, 18.17], [4.013, 4.424, 15.323], [5.893, 7.162, 15.966], [5.393, 7.41, 18.261], [3.286, 5.918, 17.866], [8.732, 9.321, 15.756], [9.109, 2.116, 18.199], [3.739, 3.359, 18.224], [7.899, 7.834, 12.476], [7.384, 1.149, 13.936], [2.5, 4.365, 16.463], [1.751, 6.479, 12.995], [2.048, 8.476, 13.883], [0.776, 2.191, 14.786], [10.409, 6.167, 14.426], [5.457, 5.809, 19.708], [3.68, 0.504, 15.781], [1.803, 9.224, 12.136]]}, "structure_after_r2SCAN": {"cell_angstrom": [10.5, 10.5, 29.0], "elements": "Si O O O O Si O Si O O O O O O O O Si O O O O Si Si O Si Si Si Si O O O O O O O O O Si O O O Si Si O O O Si O Si Si Si Si O O Si O O O O O O O Si Si O O Si Si O Si O O O O O O O Hf O O O O O O Hf Hf Hf Hf Hf Hf Hf O O Hf Hf Hf Hf Hf Hf Hf Hf Hf Hf O O O O O Hf O O O Hf O O Hf O O O O O O O O O O O O O Hf O O Hf O O O O O Hf O O O O O O O O O O Y O O Y O Y O Sc O Sc Y Y O Y O", "tags": "00000110011001011111111110001000100000011011111001110100100101001111111022111212111212111222212111111221221221112122111222122212221122221112211211111111111111111111", "positions_angstrom": [[9.438, 1.567, 7.287], [3.667, 6.087, 7.446], [10.252, 8.343, 5.666], [7.912, 2.169, 7.44], [0.241, 3.894, 8.568], [0.395, 9.066, 11.49], [5.47, 2.965, 13.35], [0.986, 3.529, 7.195], [6.335, 0.138, 7.201], [3.389, 0.477, 17.516], [0.606, 7.617, 15.392], [3.45, 8.221, 8.97], [4.907, 9.695, 5.31], [5.899, 8.025, 13.212], [9.073, 8.654, 8.166], [2.422, 3.843, 12.181], [2.207, 5.386, 11.73], [6.538, 2.148, 11.202], [1.11, 5.416, 10.503], [5.636, 1.643, 8.998], [2.354, 1.508, 13.264], [5.124, 5.423, 10.597], [6.85, 2.363, 12.748], [0.168, 8.097, 10.216], [10.264, 5.018, 9.648], [6.342, 1.71, 7.557], [2.511, 9.424, 8.38], [1.383, 8.343, 5.87], [10.248, 0.018, 11.043], [2.467, 2.821, 7.317], [5.47, 8.047, 7.25], [5.261, 2.635, 6.74], [8.32, 6.322, 15.716], [9.355, 0.16, 6.506], [1.267, 4.969, 6.521], [10.402, 2.577, 6.431], [9.43, 6.233, 8.906], [3.481, 10.419, 5.721], [10.253, 1.352, 8.681], [1.29, 2.046, 10.808], [3.74, 5.877, 11.355], [2.72, 5.62, 6.2], [5.166, 3.417, 14.869], [8.07, 7.948, 10.506], [4.882, 3.943, 9.981], [6.752, 5.67, 17.51], [2.544, 2.266, 11.841], [7.583, 8.795, 5.921], [6.082, 9.27, 6.386], [5.197, 2.392, 10.32], [5.128, 8.23, 14.568], [9.262, 7.748, 9.464], [2.229, 6.995, 5.436], [9.115, 4.432, 10.681], [9.071, 9.065, 6.577], [2.196, 9.582, 5.151], [5.115, 2.005, 15.736], [1.453, 8.596, 7.476], [3.56, 4.339, 5.533], [5.388, 6.474, 9.399], [3.37, 10.364, 7.362], [1.81, 10.381, 9.443], [4.518, 7.212, 8.259], [3.714, 2.834, 6.22], [8.051, 3.476, 12.829], [6.532, 5.287, 11.455], [8.06, 4.82, 11.854], [6.808, 5.816, 15.87], [6.432, 4.397, 15.24], [0.62, 0.855, 9.942], [3.9, 1.795, 11.082], [3.457, 1.497, 5.29], [-0.188, 9.394, 21.372], [3.316, 1.621, 21.58], [8.646, 6.012, 12.793], [-0.348, 8.327, 17.677], [3.069, 8.293, 17.748], [6.815, 0.148, 22.96], [5.039, 2.962, 19.71], [6.811, 9.394, 21.373], [1.648, 0.264, 19.539], [6.927, 8.247, 17.769], [1.61, 2.989, 19.741], [5.063, 6.555, 23.391], [6.747, 4.341, 19.279], [3.314, 0.147, 22.959], [-0.295, 9.436, 15.881], [6.861, 9.619, 19.21], [1.455, 6.966, 18.061], [1.563, 7.986, 21.856], [8.564, 2.739, 21.876], [8.562, 4.113, 23.345], [1.565, 1.298, 23.396], [8.533, 6.943, 18.018], [5.064, 7.985, 21.856], [-0.162, 9.638, 19.307], [1.647, 1.683, 18.06], [5.124, 1.793, 17.941], [7.245, 0.18, 15.336], [3.257, 4.411, 19.307], [3.371, 9.645, 19.226], [6.813, 5.405, 22.97], [3.313, 5.405, 22.97], [5.028, 8.318, 19.69], [8.563, 6.554, 23.391], [5.062, 9.359, 23.323], [5.152, 0.297, 19.328], [1.561, 4.113, 23.345], [5.064, 2.737, 21.877], [1.541, 5.565, 19.564], [10.109, 8.539, 12.837], [0.066, 3.046, 17.759], [-0.187, 5.404, 22.969], [1.901, 1.998, 15.958], [3.311, 4.145, 21.391], [-0.186, 0.148, 22.959], [8.614, 3.061, 19.719], [0.582, 4.053, 14.89], [0.13, 0.28, 17.54], [-0.188, 4.146, 21.389], [5.063, 4.113, 23.344], [6.814, 4.147, 21.39], [1.437, 8.212, 19.701], [-0.186, 1.623, 21.58], [8.566, 9.358, 23.324], [1.562, 6.554, 23.389], [5.462, 9.686, 15.268], [3.314, 6.869, 21.574], [-0.188, 6.868, 21.572], [8.564, 7.984, 21.856], [6.835, 0.476, 17.358], [8.458, 5.528, 19.42], [1.565, 2.737, 21.876], [8.564, 1.297, 23.398], [6.813, 6.868, 21.573], [6.815, 1.623, 21.581], [8.602, 0.219, 19.349], [9.124, 1.072, 15.624], [-0.208, 4.373, 19.276], [5.066, 1.298, 23.398], [1.564, 9.36, 23.324], [6.77, 3.021, 17.795], [8.625, 8.198, 19.713], [3.309, 9.393, 21.371], [1.187, 10.163, 14.818], [3.522, 8.432, 14.568], [-0.203, 5.785, 17.696], [3.808, 4.224, 14.978], [5.6, 6.944, 15.584], [4.903, 7.063, 17.865], [2.887, 5.625, 17.428], [8.388, 9.116, 14.995], [8.688, 1.796, 17.836], [3.327, 3.066, 17.772], [7.94, 8.121, 12.569], [7.233, 1.012, 13.526], [2.269, 4.053, 16.076], [1.581, 6.242, 12.977], [1.759, 8.198, 13.68], [0.418, 1.923, 14.423], [10.176, 5.921, 14.4], [4.978, 5.476, 19.352], [3.325, 0.364, 15.159], [1.912, 9.134, 11.985]]}, "run_times": ["melt and quench of 2 cells with the learned potential PET-MAD, 64 runs (164 atoms): 2,374 to 6,176 s each on 4 vCPUs (AMD EPYC, Intel Xeon).", "r²SCAN relaxation, 128 runs (164 atoms): 116 to 1,543 s each on 16 vCPUs (AMD EPYC, Intel Xeon).", "HSE06 single point, 4 runs (164 atoms): 417 to 856 s each on 16 vCPUs (AMD EPYC, Intel Xeon)."]}